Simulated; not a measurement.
{"fragment": "AlHI2", "formula": "AlHI2", "face": "RuAl(100)", "about": "Part of a network of reactions for the thermal atomic layer deposition of RuAl on itself. The slab was cut from the crystal at rev-vdW-DF2's lattice (a = 2.993 Å), and is 8.8 Å thick, with its lowest 57% of atoms held and Al outermost. In rev-vdW-DF2 it had the lowest surface energy of 8 endings of 5 low-index faces that aren't polar, each in its smallest cell, at chemical potentials midway between those of the film's equilibria with its two neighbouring solids. In rev-vdW-DF2's tests of this slab with Cl, CO and an adatom, a finer k-mesh than the energies' moved an energy of adsorption by up to 0.02 eV (0.9%), a wider cell (where the site was the same) by 0.02 eV (0.9%), and more held layers by 0.02 eV (1.2%), where the percentages are of those energies' mean size.", "method": "Plane-wave PAW DFT. rev-vdW-DF2 made the structures and vibrations, from starts that learned potentials proposed, and r²SCAN+rVV10, optB88-vdW and RPBE are single points on those structures. optB88-vdW is close kin to rev-vdW-DF2, so their agreement shows little, and RPBE has no dispersion, so it binds large fragments too weakly. A star marks what is adsorbed. Each fragment is alone in its cell on a clean face, where a film that grows is crowded and rough. Energies are electronic, with no zero-point energy unless they say so. The slab is Al48Ru36, with its lowest 48 atoms held, in a cell of 1.07 nm² by 25 Å, with a dipole correction. Its k-mesh is 2×2 shifted for structures and 3×3 for energies, which are extrapolated from a Gaussian smearing of 0.2 eV. Each energy had a search for lower electronic states. rev-vdW-DF2's also tested for a magnet, and the other methods have spin only where it found one. Free molecules and solids were relaxed in rev-vdW-DF2 too, in cells and meshes of their own, and each method has one cutoff for them and the slab. Atoms count as bonded within 1.22 times the sum of their covalent radii plus 0.1 Å, and hollows of different stacking aren't told apart. Wavenumbers are with the slab held still, so by the reduced mass the stretch of a bond to one of its atoms is too low, by up to about half where that atom is much the lighter.", "search": "The learned potential PET-MAD relaxed 112 starts, which were made by docking it at random sites. It then tried 64 changes to the lowest. Another learned potential relaxed 144 more starts. DFT relaxed 2 of the proposed structures.", "known_errors": ["Against 9 binding energies of H, O and small molecules on Ru, Rh and Ir, derived from measurements, the mean absolute error was 0.33 eV (29% of the mean size) in rev-vdW-DF2, 0.49 (43%) in r²SCAN+rVV10, 0.33 (29%) in optB88-vdW and 0.29 (25%) in RPBE. In rev-vdW-DF2, all of them were too strong. RPBE's error is mostly that of NH₃ and two alkanes, which it binds too weakly or not at all. In rev-vdW-DF2, 7 differences between them of over 0.2 eV (0.61 on average) were 25% off, and 100% had the right sign. So rev-vdW-DF2 missed our pass mark (0.2 eV and 25%, with differences under 50% off and 85% right in sign). Trends between faces are barely tested. No measured case had a halogen, a precursor or a large ligand, or was on Mo or a compound.", "In all 26 whole reactions that were checked against tabulated enthalpies (of metal halides, carbonyls and RuO₄), all four methods put the way from the gaseous precursor to the film too far uphill, by a mean 1.6 to 1.9 eV a molecule (47% to 57% of the mean size). Their spread doesn't show this error, and how it's shared among the steps is unknown.", "A random 75 early fragments were searched again, about three times as hard and from another seed. In rev-vdW-DF2 that found a state over 0.1 eV lower (3% of a mean formation energy) in 6 of them, by at most 0.8 eV. The larger ones among them had had about 50 to 65 starts on PET-MAD, where later ones have 112."], "first_starts_that_became_something_else_on_PET-MAD": {"AlI2* + H*": 10, "AlHI* + I*": 3, "AlI* + H* + I*": 3}, "adsorption_energy_eV": {"reaction": "AlHI2(g) → AlHI2*", "rev-vdW-DF2": -2.8, "r²SCAN+rVV10": -3.01, "optB88-vdW": -2.81, "RPBE": -2.0, "range": "1.01 eV, 38% of their mean size (0.21 eV without RPBE)", "signs": "agree"}, "formation_energy_eV": {"reaction": "Al(solid) + 2 HI(g) → AlHI2* + 0.5 H2(g)", "rev-vdW-DF2": -4.23, "r²SCAN+rVV10": -4.46, "optB88-vdW": -4.44, "RPBE": -3.44, "range": "1.02 eV, 25% of their mean size (0.23 eV without RPBE)", "signs": "agree"}, "desorption": {"about": "Whole, by detailed balance with an ideal gas, assuming that every collision sticks with no barrier, on 15 sites a nm². It may react sooner. The adsorbate's atoms vibrate harmonically on a rigid slab, with imaginary modes and those under 50 cm⁻¹ raised to that, which understates the entropy of what is loosely bound.", "°C": [200, 300, 400], "rev-vdW-DF2_zero_point_change_on_adsorbing_eV": 0.05, "free_energy_of_adsorption_at_10_Pa_eV": {"rev-vdW-DF2": [-1.39, -1.11, -0.83], "r²SCAN+rVV10": [-1.59, -1.31, -1.03], "optB88-vdW": [-1.39, -1.11, -0.83], "RPBE": [-0.58, -0.3, -0.03]}, "log10_rate_constant_per_s": {"rev-vdW-DF2": [-11.1, -6.1, -2.6], "r²SCAN+rVV10": [-13.3, -7.9, -4.1], "optB88-vdW": [-11.1, -6.1, -2.6], "RPBE": [-2.5, 1.0, 3.4], "range": [10.8, 8.9, 7.5], "range_without_RPBE": [2.2, 1.8, 1.5]}}, "in_rev-vdW-DF2": {"bonded": "Al to 4 Al and 1 Ru; H to 1 Al; I to 1 Al (×2)", "bonds_to_the_slab_Å": {"Al1–Ru(s)": [2.5], "Al1–Al(s)": [2.55, 2.79, 2.79, 3.03], "H2–Al(s)": [1.78], "I3–Al(s)": [2.98], "I4–Al(s)": [2.98]}, "own_bonds_Å": {"Al1–H2": 1.74, "Al1–I3": 2.63, "Al1–I4": 2.63}, "bader_charge_e": -0.44, "bader_charges_e": {"Al1": 1.88, "H2": -0.84, "I3": -0.74, "I4": -0.74}, "work_function_eV": {"clean": 3.36, "with_it": 4.0}, "d_band_centre_of_the_bonded_atoms_when_clean_eV": -1.24, "largest_move_of_a_slab_atom_Å": 0.45, "wavenumbers_cm-1": "28 35 45 61 81 103 236 320 336 656 1191 1333", "poses_and_their_eV_above_it_on_the_structures_mesh": [["Al to 4 Al and 1 Ru; H to 1 Al; I to 1 Al (×2)", 0.0], ["Al to 2 Al; H to 1 Al; I to 1 Al (×2)", 0.45]], "structure_Å": "Al1 0.00 0.00 1.68; H2 -0.34 1.69 1.90; I3 2.23 -0.09 3.08; I4 -2.02 -0.94 3.08; Ru(s) 0.06 -0.28 -0.81; Al(s) -0.40 2.00 0.15; Al(s) 2.31 0.14 0.11; Al(s) -2.18 -0.76 0.11; Al(s) 0.50 -2.50 0.03"}, "run_times": ["a search for a fragment's poses with the learned potential PET-MAD (88 atoms): 398 s on 16 vCPUs (AMD EPYC).", "relaxations with a learned potential, and not DFT (88 atoms): 18 s on one shared H100.", "rev-vdW-DF2 relaxation of a slab, 3 runs (84 to 88 atoms): 28 to 78 s each on 16 vCPUs (AMD EPYC).", "rev-vdW-DF2 single point on a slab, with a search for lower electronic states, 3 runs (84 to 88 atoms): 19 to 364 s each on 16 vCPUs (AMD EPYC).", "r²SCAN+rVV10 single point on a slab, with a search for lower electronic states, 2 runs (84 to 88 atoms): 89 to 105 s each on 16 vCPUs (AMD EPYC).", "optB88-vdW single point on a slab, with a search for lower electronic states, 2 runs (84 to 88 atoms): 42 to 59 s each on 16 vCPUs (AMD EPYC).", "RPBE single point on a slab, with a search for lower electronic states, 2 runs (84 to 88 atoms): 21 to 38 s each on 16 vCPUs (AMD EPYC).", "rev-vdW-DF2 force constants of an adsorbate by finite differences in the DFT code (88 atoms): 452 s on 16 vCPUs (AMD EPYC)."]}